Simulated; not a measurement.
{"material": "amorphous Nb₀.₈Ti₀.₂O₂.₄ on monolayer WS₂", "family": "amorphous insulators on monolayer channels", "design": {"channel": "WS2", "host": "Nb", "guest": "Ti", "share": 0.2, "nitrogen": 0}, "what": "one periodic stack of amorphous Nb₀.₈Ti₀.₂O₂.₄ and monolayer WS₂, with two interfaces", "formula": "Nb24Ti6W12H8O76S24", "method": "A stack is periodic, with one perfect trigonal prismatic sheet of 12 formula units between the two faces of a film of the insulator. The film was melted and quenched alone by the learned potential PET-MAD, with every mass set to 25 u, and four hydrogens on each face, which extra anions balance (two H₂O in an oxide). Restraints kept it within 21 Å, the anions apart, and each hydrogen on an anion near its face. That potential, with D3's dispersion, laid the sheet on the film and set the stack's height. Then r²SCAN+rVV10 relaxed its atoms for up to about eight steps at Γ, and r²SCAN at one other k-point lined up the sheet and the film's middle by the potentials at their atoms. The insulator's edges are medians over 6 cells of the glass alone, which PET-MAD quenched and r²SCAN relaxed. They are from PBE0 with 1/ε∞ of exact exchange, in one snapshot of PET-MAD's zero-point and 300 K vibrations. The sheet is cut from the 2H crystal, as r²SCAN+rVV10 relaxes that. Its edges are the free sheet's in HSE06, each moved as spin–orbit coupling moves r²SCAN's. The code is our DFT code, but for the crystal, the spin–orbit shifts and the glass's ε∞, which are VASP's.", "check_against_measurements": {"summary": "This method failed its check, against 20 barriers for holes by photoemission on MoS₂ and WS₂ of one or more layers. A change of insulator was 1.31 eV off (root mean square), where 0.5 was allowed and predicting no change gives 1.28. The values were 1.0 eV off, and the worst, one each of TiO₂ and ZnO, 2.5 eV. Three changes of channel on silica were 0.95 eV off, against 0.57. Six conduction edges by internal photoemission were from 0.4 eV too low to 1.4 eV too high. These figures are from before hydrogen was tethered to the anions in the melt. The channel's gap, which the barrier for electrons subtracts, is unchecked, as are the density, the permittivity and the bonds.", "properties": {}}, "caveats": ["The barriers rest on the dipoles of the film's faces, which the potential and the assumed amount of hydrogen set, and the standard errors leave that out. The potential feels no long-range field, and nothing keeps a film unpolarised. So a stack's barriers are for the film's middle, between faces whose own can differ by 2 eV. An insulator that is grown on a sheet may meet it quite differently, and its screening of the sheet's gap isn't included.", "A stack has a gap if r²SCAN gives it over 0.3 eV at its one k-point. The others are averaged in, and the mean is unsound if they are the majority.", "By our own rule, a cell is partly crystallised if its cations' strongest Bragg peak is over half a perfect crystal's. Glassy ones have 0.15 to 0.4 of it, and some lie between.", "The hybrid's gaps of these glasses can miss those of real films by about 2 eV either way. Silica's is 9.9 eV against a measured 8.9 (Afanas'ev and Stesmans, 2000).", "The quick quench leaves defects in some films, such as molecules of water, or silicon with under four anions."], "this_stack": {"electron_barrier_ev": -0.38, "hole_barrier_ev": 3.586, "r2scan_gap_at_one_k_point_ev": 1.089}, "mean_of_all_stacks": {"electron_barrier_ev": -0.095, "hole_barrier_ev": 3.3, "percent_with_a_gap": 100.0}, "partly_crystallised": false, "strongest_bragg_peak_of_the_cations": 0.431, "closest_pair_across_without_hydrogen": {"atoms": "S–O", "angstrom": 3.05}, "hydrogens_on_no_anion": 0, "oxygens_with_two_or_more_hydrogens": 2, "quench_ps": 14.7, "structure_from_learned_potential": {"lattice_angstrom": [[10.97, 0.0, 0.0], [-5.485, 9.5, 0.0], [0.0, 0.0, 23.018]], "sites_fractional": [["W", 0.167, 0.6356, 0.0752], ["S", 0.8339, 0.3033, 0.0071], ["S", 0.8365, 0.3031, 0.1423], ["W", 0.3344, 0.9692, 0.0756], ["S", 0.0005, 0.6358, 0.0075], ["S", 0.0008, 0.6361, 0.1433], ["W", 0.1673, 0.1356, 0.0746], ["S", 0.834, 0.8015, 0.0069], ["S", 0.833, 0.8029, 0.1425], ["W", 0.3331, 0.4685, 0.0744], ["S", 0.0008, 0.1354, 0.0063], ["S", 0.9996, 0.1345, 0.1413], ["W", 0.5005, 0.8024, 0.0752], ["S", 0.1675, 0.4699, 0.0065], ["S", 0.1669, 0.4691, 0.1418], ["W", 0.5003, 0.302, 0.0752], ["S", 0.1681, 0.9685, 0.0073], ["S", 0.167, 0.9695, 0.1428], ["W", 0.6671, 0.6355, 0.0749], ["S", 0.3343, 0.3021, 0.0069], ["S", 0.333, 0.3026, 0.1426], ["W", 0.8331, 0.9683, 0.0741], ["S", 0.5003, 0.6358, 0.007], ["S", 0.4999, 0.6347, 0.142], ["W", 0.6676, 0.1362, 0.0751], ["S", 0.3337, 0.8019, 0.0083], ["S", 0.3341, 0.8025, 0.1432], ["W", 0.8342, 0.4697, 0.0753], ["S", 0.5009, 0.1353, 0.0079], ["S", 0.5013, 0.1363, 0.1434], ["W", 0.0004, 0.8021, 0.0753], ["S", 0.6669, 0.4684, 0.0074], ["S", 0.6669, 0.4692, 0.1431], ["W", 0.0014, 0.3026, 0.0741], ["S", 0.6659, 0.9692, 0.0068], ["S", 0.6681, 0.9702, 0.1422], ["Nb", 0.0179, 0.8953, 0.3411], ["O", 0.3294, 0.9392, 0.6732], ["O", 0.5725, 0.6914, 0.3628], ["O", 0.222, 0.2654, 0.5586], ["Ti", 0.8986, 0.7351, 0.6758], ["O", 0.699, 0.4166, 0.5326], ["O", 0.7062, 0.0519, 0.7466], ["O", 0.2735, 0.2285, 0.4382], ["O", 0.1677, 0.8166, 0.463], ["Nb", 0.8259, 0.1726, 0.4342], ["O", 0.9352, 0.7227, 0.3886], ["Nb", 0.9877, 0.6704, 0.4644], ["Nb", 0.7995, 0.2532, 0.7825], ["O", 0.9623, 0.6552, 0.6284], ["Nb", 0.192, 0.9823, 0.7157], ["Nb", 0.4811, 0.5194, 0.3948], ["Nb", 0.142, 0.4839, 0.397], ["O", 0.1592, 0.6453, 0.8902], ["O", 0.1897, 0.4839, 0.4722], ["O", 0.4547, 0.142, 0.3155], ["O", 0.2812, 0.1474, 0.6464], ["O", 0.2405, 0.6767, 0.3684], ["O", 0.507, 0.9163, 0.341], ["Ti", 0.2973, 0.4668, 0.537], ["Nb", 0.4359, 0.2172, 0.817], ["Ti", 0.933, 0.5949, 0.3283], ["O", 0.3864, 0.0564, 0.4299], ["Ti", 0.0453, 0.5567, 0.5943], ["O", 0.2178, 0.7828, 0.5676], ["Ti", 0.2494, 0.4898, 0.663], ["O", 0.9586, 0.2054, 0.789], ["O", 0.0058, 0.5512, 0.5188], ["O", 0.8499, 0.8877, 0.3264], ["Nb", 0.1413, 0.5453, 0.8209], ["O", 0.4704, 0.4265, 0.5626], ["Nb", 0.1064, 0.104, 0.4838], ["O", 0.3307, 0.6203, 0.2561], ["Nb", 0.3188, 0.1433, 0.372], ["Nb", 0.1467, 0.2819, 0.7682], ["O", 0.7923, 0.084, 0.2974], ["O", 0.9158, 0.1015, 0.6594], ["Nb", 0.0765, 0.1139, 0.6249], ["O", 0.2812, 0.7179, 0.7848], ["O", 0.1531, 0.0984, 0.3278], ["Nb", 0.7039, 0.2603, 0.5743], ["Nb", 0.6374, 0.2953, 0.3283], ["O", 0.2411, 0.0531, 0.5321], ["O", 0.603, 0.8098, 0.2546], ["O", 0.8544, 0.693, 0.5068], ["Nb", 0.5802, 0.6698, 0.6323], ["Nb", 0.6531, 0.5542, 0.512], ["O", 0.9795, 0.5313, 0.4059], ["Nb", 0.7208, 0.9942, 0.6747], ["O", 0.9978, 0.483, 0.2948], ["O", 0.715, 0.2476, 0.3895], ["O", 0.3265, 0.0437, 0.7793], ["O", 0.0401, 0.932, 0.6478], ["Nb", 0.6764, 0.4299, 0.6995], ["O", 0.4317, 0.5339, 0.6818], ["O", 0.1986, 0.636, 0.6579], ["O", 0.683, 0.1063, 0.6256], ["O", 0.4444, 0.5399, 0.4744], ["O", 0.1823, 0.4105, 0.8429], ["O", 0.1747, 0.468, 0.7406], ["O", 0.7554, 0.1934, 0.5062], ["O", 0.6404, 0.2152, 0.8212], ["O", 0.0405, 0.9685, 0.4289], ["O", 0.1685, 0.2962, 0.6768], ["O", 0.9954, 0.1898, 0.4655], ["O", 0.7347, 0.9941, 0.4115], ["O", 0.5298, 0.8215, 0.66], ["O", 0.4234, 0.1927, 0.8919], ["O", 0.1411, 0.4418, 0.588], ["O", 0.4698, 0.9254, 0.5666], ["O", 0.7537, 0.8215, 0.6707], ["O", 0.5698, 0.2908, 0.6313], ["O", 0.7355, 0.2728, 0.2691], ["O", 0.2871, 0.4581, 0.3671], ["Nb", 0.3474, 0.9437, 0.5135], ["O", 0.8734, 0.3861, 0.607], ["O", 0.6448, 0.7046, 0.5555], ["O", 0.4147, 0.8544, 0.4602], ["O", 0.0585, 0.2865, 0.2529], ["O", 0.9877, 0.0395, 0.5546], ["Ti", 0.9165, 0.2889, 0.2921], ["O", 0.3865, 0.6151, 0.589], ["O", 0.3779, 0.9171, 0.8844], ["Nb", 0.3526, 0.8147, 0.6296], ["O", 0.471, 0.3497, 0.3568], ["O", 0.1149, 0.0927, 0.7418], ["O", 0.3049, 0.2809, 0.805], ["O", 0.0019, 0.7605, 0.2851], ["Nb", 0.3526, 0.8728, 0.3859], ["O", 0.747, 0.4982, 0.3185], ["O", 0.0542, 0.8072, 0.7336], ["O", 0.9392, 0.4348, 0.8123], ["O", 0.8165, 0.595, 0.7332], ["O", 0.5513, 0.3726, 0.7577], ["O", 0.6482, 0.525, 0.4327], ["O", 0.4911, 0.1516, 0.539], ["O", 0.7728, 0.3255, 0.7143], ["O", 0.2235, 0.925, 0.3511], ["Nb", 0.6801, 0.9044, 0.324], ["Nb", 0.3914, 0.2285, 0.5792], ["O", 0.6894, 0.5746, 0.6432], ["O", 0.9769, 0.2975, 0.3716], ["H", 0.2755, 0.519, 0.2539], ["H", 0.5063, 0.7281, 0.2519], ["H", 0.2979, 0.644, 0.2911], ["H", 0.0746, 0.2087, 0.2598], ["H", 0.2279, 0.7447, 0.8969], ["H", 0.3146, 0.8075, 0.8042], ["H", 0.3858, 0.0079, 0.8934], ["H", 0.4676, 0.9283, 0.8954]]}, "structure_after_r2scan": {"lattice_angstrom": [[10.97, 0.0, 0.0], [-5.485, 9.5, 0.0], [0.0, 0.0, 23.018]], "sites_fractional": [["W", 0.1933, 0.621, 0.0757], ["S", 0.8603, 0.2885, 0.0073], ["S", 0.8615, 0.2875, 0.1435], ["W", 0.3607, 0.9549, 0.0755], ["S", 0.0261, 0.6208, 0.008], ["S", 0.0271, 0.6213, 0.1444], ["W", 0.194, 0.121, 0.0751], ["S", 0.8605, 0.7871, 0.0073], ["S", 0.8601, 0.7883, 0.1438], ["W", 0.3601, 0.4543, 0.0752], ["S", 0.0274, 0.121, 0.0067], ["S", 0.0271, 0.1201, 0.1429], ["W", 0.5275, 0.7881, 0.0758], ["S", 0.1937, 0.4551, 0.0069], ["S", 0.1932, 0.4536, 0.1429], ["W", 0.5269, 0.2879, 0.0755], ["S", 0.1936, 0.9537, 0.0072], ["S", 0.194, 0.955, 0.1438], ["W", 0.6938, 0.621, 0.0756], ["S", 0.3605, 0.2884, 0.0073], ["S", 0.3598, 0.2876, 0.1437], ["W", 0.8604, 0.9542, 0.0749], ["S", 0.5273, 0.6214, 0.0073], ["S", 0.5265, 0.6202, 0.1433], ["W", 0.6938, 0.1213, 0.0755], ["S", 0.3604, 0.7871, 0.008], ["S", 0.3606, 0.7889, 0.1436], ["W", 0.8602, 0.4546, 0.0761], ["S", 0.5275, 0.1216, 0.0075], ["S", 0.5271, 0.1212, 0.1439], ["W", 0.0269, 0.7877, 0.0759], ["S", 0.6938, 0.4543, 0.0075], ["S", 0.6932, 0.4544, 0.1441], ["W", 0.0273, 0.2875, 0.075], ["S", 0.6931, 0.9546, 0.007], ["S", 0.695, 0.9557, 0.1433], ["Nb", 0.009, 0.8948, 0.3395], ["O", 0.3338, 0.9559, 0.6742], ["O", 0.558, 0.6876, 0.3655], ["O", 0.2087, 0.2684, 0.5579], ["Ti", 0.9019, 0.7503, 0.6775], ["O", 0.7111, 0.4226, 0.5352], ["O", 0.704, 0.0701, 0.7475], ["O", 0.2631, 0.2442, 0.4376], ["O", 0.1724, 0.8208, 0.4599], ["Nb", 0.8018, 0.1561, 0.432], ["O", 0.9322, 0.7298, 0.3921], ["Nb", 0.9921, 0.6772, 0.4668], ["Nb", 0.7998, 0.2749, 0.7801], ["O", 0.944, 0.6417, 0.6356], ["Nb", 0.1913, 0.9946, 0.7151], ["Nb", 0.4602, 0.5183, 0.3995], ["Nb", 0.1158, 0.471, 0.3934], ["O", 0.1741, 0.6647, 0.8871], ["O", 0.1447, 0.457, 0.4696], ["O", 0.4364, 0.1534, 0.3119], ["O", 0.2719, 0.1538, 0.6442], ["O", 0.2191, 0.6736, 0.371], ["O", 0.4875, 0.9077, 0.338], ["Ti", 0.2828, 0.4684, 0.5343], ["Nb", 0.434, 0.2269, 0.8164], ["Ti", 0.9204, 0.5921, 0.3343], ["O", 0.3747, 0.0628, 0.4272], ["Ti", 0.027, 0.5414, 0.6004], ["O", 0.2177, 0.8257, 0.5692], ["Ti", 0.2489, 0.4998, 0.6616], ["O", 0.9591, 0.2237, 0.7847], ["O", 0.0183, 0.5734, 0.526], ["O", 0.8385, 0.8869, 0.3291], ["Nb", 0.1456, 0.5619, 0.8192], ["O", 0.4571, 0.4263, 0.5526], ["Nb", 0.1013, 0.1102, 0.4826], ["O", 0.3129, 0.6203, 0.2575], ["Nb", 0.3037, 0.1472, 0.372], ["Nb", 0.1468, 0.2961, 0.767], ["O", 0.7718, 0.0792, 0.3], ["O", 0.9063, 0.1072, 0.6589], ["Nb", 0.0679, 0.1214, 0.6244], ["O", 0.2852, 0.733, 0.7805], ["O", 0.14, 0.1, 0.3253], ["Nb", 0.6934, 0.2548, 0.5719], ["Nb", 0.622, 0.2944, 0.3289], ["O", 0.2421, 0.0677, 0.5285], ["O", 0.5839, 0.7957, 0.257], ["O", 0.8681, 0.7107, 0.5122], ["Nb", 0.571, 0.6813, 0.6304], ["Nb", 0.6735, 0.5732, 0.5251], ["O", 0.9575, 0.5261, 0.4133], ["Nb", 0.7114, 0.0004, 0.6771], ["O", 0.9902, 0.4777, 0.3072], ["O", 0.6919, 0.2348, 0.3891], ["O", 0.318, 0.0515, 0.78], ["O", 0.0342, 0.938, 0.6467], ["Nb", 0.6658, 0.4411, 0.6926], ["O", 0.4325, 0.5386, 0.6795], ["O", 0.1932, 0.6457, 0.6543], ["O", 0.6685, 0.1075, 0.6283], ["O", 0.3963, 0.5511, 0.4704], ["O", 0.1821, 0.4236, 0.8405], ["O", 0.1796, 0.4842, 0.7389], ["O", 0.7422, 0.1848, 0.5057], ["O", 0.6409, 0.2398, 0.8178], ["O", 0.0575, 0.9795, 0.4262], ["O", 0.1647, 0.3065, 0.676], ["O", 0.9681, 0.1657, 0.4631], ["O", 0.7058, 0.976, 0.4117], ["O", 0.5207, 0.8295, 0.6601], ["O", 0.4241, 0.2002, 0.8906], ["O", 0.1306, 0.4411, 0.5898], ["O", 0.4695, 0.9284, 0.564], ["O", 0.7442, 0.8266, 0.6697], ["O", 0.5586, 0.2943, 0.6273], ["O", 0.7256, 0.281, 0.2692], ["O", 0.2683, 0.4557, 0.3664], ["Nb", 0.351, 0.9562, 0.5107], ["O", 0.8654, 0.3701, 0.6079], ["O", 0.6293, 0.7148, 0.5519], ["O", 0.4191, 0.8704, 0.4571], ["O", 0.0419, 0.2802, 0.2557], ["O", 0.9834, 0.0409, 0.5547], ["Ti", 0.8951, 0.2781, 0.2922], ["O", 0.3749, 0.6172, 0.5887], ["O", 0.3933, 0.9286, 0.8814], ["Nb", 0.3445, 0.8286, 0.6272], ["O", 0.4646, 0.3536, 0.3643], ["O", 0.1131, 0.1033, 0.7398], ["O", 0.3, 0.2871, 0.805], ["O", 0.9865, 0.7522, 0.2872], ["Nb", 0.3356, 0.8683, 0.3841], ["O", 0.7343, 0.4983, 0.3268], ["O", 0.0504, 0.8149, 0.7331], ["O", 0.9431, 0.4541, 0.8089], ["O", 0.7779, 0.6149, 0.7296], ["O", 0.5335, 0.3672, 0.7469], ["O", 0.6212, 0.5365, 0.4492], ["O", 0.4891, 0.1594, 0.5358], ["O", 0.7734, 0.3512, 0.7123], ["O", 0.2145, 0.9279, 0.3481], ["Nb", 0.6621, 0.8943, 0.3245], ["Nb", 0.3838, 0.2355, 0.5762], ["O", 0.6726, 0.5738, 0.6272], ["O", 0.9531, 0.2814, 0.3726], ["H", 0.2521, 0.5195, 0.2544], ["H", 0.4847, 0.7176, 0.2519], ["H", 0.283, 0.6476, 0.2925], ["H", 0.0734, 0.2152, 0.2678], ["H", 0.2441, 0.764, 0.8948], ["H", 0.3242, 0.82, 0.8025], ["H", 0.3974, 0.016, 0.8935], ["H", 0.4751, 0.9322, 0.8987]]}, "definitions": "The barrier for holes is the channel's valence edge less the insulator's, and that for electrons is the insulator's conduction edge less the channel's. By our own rule, the glass's valence edge passes over one filled level for every 20 anions, which in oxides usually puts it 0.2 to 0.7 eV under the highest, and with nitrogen can put it further. Its conduction edge passes over up to as many empty levels that are spread over fewer than ten atoms.", "run_times": ["r²SCAN and HSE06 on the channel in our DFT code, 2 runs (3 to 12 atoms): 22 to 28 s each on 16 vCPUs (AMD EPYC, Intel Xeon).", "melt, quench and vibrations of the glass with PET-MAD, 6 runs (102 atoms): 1,759 to 2,333 s each on 4 vCPUs (AMD EPYC).", "r²SCAN relaxation of the glass in our DFT code, 6 runs (102 atoms): 398 to 823 s each on 16 vCPUs (AMD EPYC).", "levels of the glass in our DFT code, once with HSE06 and twice with dielectric-dependent PBE0, 6 runs (102 atoms): 441 to 710 s each on 16 vCPUs (AMD EPYC).", "melt and quench of the film with PET-MAD, 16 runs (114 atoms): 836 to 2,286 s each on 4 vCPUs (AMD EPYC, Intel Xeon).", "relaxation of the sheet on the film with PET-MAD and D3, 16 runs (150 atoms): 235 to 990 s each on 4 vCPUs (AMD EPYC, Intel Xeon).", "r²SCAN+rVV10 relaxation of the stack in our DFT code, 16 runs (150 atoms): 60 to 110 s each on 16 vCPUs (AMD EPYC)."]}